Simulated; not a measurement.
{"formula": "Rb4Mg3H10", "space_group": "Cmce", "property": "point defect", "of": {"defect": "K on Rb's site", "site": ["Rb", "8f", 0, 0.04, 0.3611]}, "method": {"name": "r²SCAN supercell at one k-point, searched from several starting structures in PBEsol, corrected for its size, and set against HSE06's band edges", "program": "VASP 6.6.1, with our DFT code for the band edges and the permittivity, and pydefect 0.10.1 for the correction"}, "notes": ["An electron that might trap itself beside it wasn't sought. This K has no valence electron left to give once the defect's charge is 0, so at +2 the further holes are on the host's atoms. Only the nearest neighbours are listed, so longer bonds may be left out. HSE06 often makes so wide a gap too narrow, by a few tenths of an eV or, in the widest, by over 2 eV, so levels may lie further from one edge or both than is given, and one just inside the true gap may be missed. The edges' error also passes into the formation energies of charged states, and of those with a shallow or localised carrier.", "The remaining notes are on the crystal's structure and ground state.", "The gap in r²SCAN is typically 20 to 30% too narrow, by our tests."], "caution": "Some of these results are doubtful; see the notes after them.", "structure": {"cell": {"a": 6.004, "b": 14.091, "c": 13.393}, "sites": [["Rb", "8f", 0, 0.04, 0.3611], ["Rb", "8f", 0, 0.243, 0.1042], ["Mg", "4a", 0, 0, 0], ["Mg", "8f", 0, 0.1239, 0.844], ["H", "8e", 0.25, 0.3856, 0.25], ["H", "8f", 0, 0.0252, 0.1447], ["H", "8f", 0, 0.2426, 0.3554], ["H", "16g", 0.2135, 0.0988, 0.9616]], "relaxed_in": "r²SCAN", "starting_structure": "a calculated one from the Materials Project"}, "values": {"host_band_gap_eV": 4.46, "stable_charges": [2, 0], "transition_levels": [{"charges": "+2/0", "above_valence_band_eV": 1.43, "below_conduction_band_eV": 3.04}], "formation_energy_with_fermi_level_at_valence_band_top_eV": {"+2": -2.78, "0": 0.08}, "formation_energy_with_fermi_level_in_mid_gap_eV": 0.08, "growth_for_these_energies": {"chemical_potentials_from_elements_at_0_K_eV": {"K": -0.15, "Rb": -0.05}, "in_equilibrium_with": ["elemental Mg", "solid Rb₂MgH₄ (structure by analogy)", "solid KMgH₃ from the Materials Project"]}}, "ground_state": {"method": "r²SCAN", "program": "our DFT code", "energy_above_hull_meV_per_atom": 0, "magnetic_order": "none"}, "notes_on_the_results": {"notes": ["Charges from +2 to −2 were calculated, in a supercell of 102 atoms whose images lie 11.4 Å apart. There, at one mean-value k-point, away from Γ, VASP relaxed 18 defect structures with PBEsol, and then, with r²SCAN, the best at each charge that the defect held. A relaxation stops, often at its first step in the second functional, once it is predicted to gain under 4 meV more in the first or 8 meV in the second, and that gain is counted. One that runs out of steps may have up to 50 meV left. The size correction (after Kumagai and Oba) uses a static permittivity of 6.8 to 10.8 by axis. Of two sites it is on the one that is lowest at a charge of 0, by 0.06 eV in PBEsol. Its other charges were started only there, and on another site its levels may differ.", "Aligned by the mean electrostatic potential, HSE06's valence-band top lies 0.39 eV below r²SCAN's, and its conduction-band bottom 0.12 eV above r²SCAN's, whose gap is 3.95 eV with the supercell's settings. Unless it is said below, a deep level stays put while those edges move, so its depth changes by that edge's shift.", "The level (+2/0) takes more than one electron at once (negative U), and there the charge +1 lies 0.85 eV higher with its hole self-trapped (and its self-interaction taken out).", "At a charge of 0, it has 10 H at 2.86 to 3.04 Å, where Rb had 10 H at 2.86 to 3.05 Å. At a charge of +2, it has 11 H at 2.68 to 3.12 Å, where Rb had 10 H at 2.86 to 3.05 Å, and lies 0.4 Å off the site, and 2 H atoms have moved 2.5 to 2.8 Å off their sites, and two H have formed a bond of 0.76 Å.", "By these energies the crystal can't form from H₂ at 1000 K and 1 bar (−0.71 eV for H), so the growth that needs the least of that gas is taken, whether or not it is the best.", "At a charge of +1 the hole is trapped on the sites of two H that were 3.58 Å apart and have joined into H₂, and its level is taken to move with the valence-band top. The orbital beside those two H is unlike the valence band's, so a better functional would move the two differently, and the energy is less certain than usual. Zero-point motion, which is large for H, is left out.", "These further numbers aren't settled. The distortion that traps the hole costs 3.09 eV, so that its light would peak at 0.80 eV.", "With the Fermi level at the valence-band top, the formation energy is −0.49 eV at a charge of +1. By these runs that charge is never stable.", "With the Fermi level less than 1.39 eV above the valence-band top its energy is below zero, so it would form until it had pushed the Fermi level back."], "on_the_method": {"known_error": "This sort of defect wasn't checked systematically, but donors' levels deeper than 0.1 eV were 0.4 eV from measured ones on average, and anion vacancies' 0.6 eV; formation energies were 0.5 eV off for Schottky and Frenkel pairs, nearly all in halides, and a like calculation of neutral oxygen vacancies was 0.8 eV off."}}, "run_times": {"this_property": ["Our DFT code, r²SCAN single point (34 atoms, 16 k-points): 17 s on 4 vCPUs (Intel Xeon).", "Our DFT code, HSE06 single point with band energies (34 atoms, 12 k-points, bands at 4 k-points): 3.0 min on 16 vCPUs (Intel Xeon).", "Our DFT code, r²SCAN single point with band energies (34 atoms, 40 k-points, bands at 4 k-points): 16 s on 16 vCPUs (Intel Xeon).", "Our DFT code, r²SCAN DFPT Γ-point phonons, permittivity and Born charges with their ground state (34 atoms, 16 k-points, further k-points of its own for the field's response): 1.7 min on 16 vCPUs (Intel Xeon).", "pydefect, finite-size charge corrections, 32 runs: 2 to 7 s each on 4 vCPUs, summing to 1.9 min.", "Its runs, timed or not, include those on the perfect crystal, and any on an element, but not those behind its hull of competing phases."]}}